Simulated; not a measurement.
{"formula": "Ca2MgNi4As3", "space_group": "P-4m2", "property": "relaxed structure and formation energy", "method": {"name": "r²SCAN", "program": "dft", "known_error": "On compounds other than oxides and halides in our tests, it missed measured formation enthalpies by 0.06 eV per atom and volumes by 1.6% on average. Its competing phases and elements may have used any of our builds. Put on one zero, their energies agreed within 0.13 meV per atom in nine of ten, but about one magnetic run in fifty ended in another state."}, "notes": ["A learned potential took the relaxation's first steps, and DFT finished it. No distortion of lower symmetry was looked for, except any that an order of spins or orbitals brings, so the crystal may be unstable against one.", "The hull is built from a list of measured and predicted phases of these elements, in the same method. Most of those were relaxed by a learned potential and then loosely by DFT, which in a few left the potential's cell as it was.", "In our tests the cohesive energies of 22 transition metals missed by 0.4 eV per atom on average, and a compound carries its elements' errors in proportion.", "The states at the Fermi level are averaged over about 0.1 eV.", "A label such as Ni1 counts that element's sites, in the structure's order.", "Our list of phases has no other structure of this formula, so none was compared."], "values": {"formation_energy_eV_per_atom": -0.654, "energy_above_hull_meV_per_atom": 94, "cohesive_energy_eV_per_atom": 3.96, "band_gap_eV": 0.0, "states_at_fermi_level_per_eV_per_atom": 0.55, "unenhanced_sommerfeld_coefficient_mJ_per_K2_per_mol_of_atoms": 1.31, "density_g_per_cm3": 5.76, "volume_Å3_per_atom": 16.26, "magnetic_order": "none", "dimensions_of_bonding": 3, "is_polar": false, "nearest_neighbours_Å": {"Ni–As": 2.3, "Mg–Ni": 2.47, "Ca–As": 3.05}, "neighbours": {"Ca": "6 As (4 at 3.05 and 2 at 3.31 Å), 8 Ni (4 at 3.09 and 4 at 3.13 Å) and 2 Mg at 3.31 Å [1 more As at 3.69 Å]", "Mg": "4 Ni at 2.47 Å and 4 As at 2.85 Å", "Ni1 and Ni2": "4 As at 2.39 Å and 4 Ni at 2.85 Å [NiAs₄ tetrahedron, angles 107 to 115°]", "Ni3": "3 As (1 at 2.30 and 2 at 2.47 Å) and 2 Mg at 2.47 Å [NiAs₃, flat, with angles of 109 and 125°]", "As1": "4 Ni at 2.47 Å, 4 Mg at 2.85 Å and 4 Ca at 3.31 Å [distorted AsNi₄Mg₄Ca₄ cuboctahedron]", "As2": "5 Ni (1 at 2.30 and 4 at 2.39 Å) and 4 Ca at 3.05 Å"}, "lowest_mixture_of_other_formulas": [{"formula": "Ca2Ni7As4", "space_group": "Pmn2_1", "share_of_atoms": 0.325, "formation_energy_eV_per_atom": -0.59, "structure_is_by_analogy": true}, {"formula": "CaNiAs", "space_group": "P6_3/mmc", "share_of_atoms": 0.3, "formation_energy_eV_per_atom": -0.908, "structure_is_from": "our own calculations"}, {"formula": "CaMg2As2", "space_group": "P-3m1", "share_of_atoms": 0.25, "formation_energy_eV_per_atom": -1.137, "structure_is_from": "the Materials Project"}, {"formula": "Ni", "share_of_atoms": 0.125}], "energy_above_that_mixture_meV_per_atom": 94}, "structure": {"cell": {"a": 4.024, "c": 10.045}, "sites": [["Ca", "2g", 0, 0.5, 0.2615], ["Mg", "1a", 0, 0, 0], ["Ni", "1c", 0.5, 0.5, 0.5], ["Ni", "1d", 0, 0, 0.5], ["Ni", "2g", 0, 0.5, 0.8572], ["As", "1b", 0.5, 0.5, 0], ["As", "2g", 0, 0.5, 0.6286]], "relaxed_in": "r²SCAN", "before_relaxation": {"source": "a calculated one from the Alexandria database", "space_group": "P-4m2", "cell": {"a": 4.061, "c": 10.144}, "sites": [["Ca", "2g", 0, 0.5, 0.2619], ["Mg", "1a", 0, 0, 0], ["Ni", "1c", 0.5, 0.5, 0.5], ["Ni", "1d", 0, 0, 0.5], ["Ni", "2g", 0, 0.5, 0.8569], ["As", "1b", 0.5, 0.5, 0], ["As", "2g", 0, 0.5, 0.6283]]}}, "notes_on_the_results": {"notes": ["Through its 6 As, Ca shares faces with 2 Ca, edges with 2 Ca, 2 Mg and 9 Ni, and corners with 8 Ca (Ca–As–Ca 129 to 138°), 4 Mg and 10 Ni. Through its 4 As, Mg shares edges with 4 Ca, 4 Mg and 4 Ni, and corners with 8 Ca, 4 Mg (Mg–As–Mg 180°) and 8 Ni. Through their 4 As, Ni1 and Ni2 each share edges with 4 Ca and 4 Ni, and corners with 8 Ca and 8 Ni (Ni–As–Ni 115 to 123°). Through its 3 As, Ni3 shares edges with 5 Ca and 2 Mg, and corners with 2 Ca, 4 Mg and 10 Ni (Ni–As–Ni 109 to 123°).", "The formation energy is relative to fcc Ca, hcp Mg, ferromagnetic fcc Ni and black As (not its usual form).", "No lower state came from starting with parallel or opposed spins. The first, coarse run had moments, which died in the relaxation."]}, "run_times": {"relaxation_and_ground_state": ["The learned potential PET-OMat, first guess at the structure, which DFT may not use (10 atoms): 12 s on 4 vCPUs (AMD EPYC).", "r²SCAN single point, 10 runs: from 13 s (10 atoms, 196 k-points, light settings) to 66 s (20 atoms, 98 k-points, spin-polarised, light settings) on 4 vCPUs (AMD EPYC), summing to 4.3 min.", "r²SCAN single point, 2 runs (20 atoms, spin-polarised, light settings): 20 s (108 k-points) and 36 s (128 k-points) on 16 vCPUs (AMD EPYC).", "r²SCAN relaxation, 2 runs (10 atoms, 256 k-points, spin-polarised, 5 steps): 20 to 24 s each on 16 vCPUs (AMD EPYC).", "r²SCAN single point with band energies (10 atoms, 294 k-points, bands at 148 k-points): 14 s on 16 vCPUs (AMD EPYC).", "Together these used 48 vCPU-minutes."]}}